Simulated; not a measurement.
{"formula": "Ag4TiSe4", "space_group": "I-42m", "property": "band gap under pressure", "method": {"name": "r²SCAN+rVV10, from cells of slightly less and more volume with the shape and atoms relaxed, at 0 K", "program": "dft", "known_error": "In our tests of r²SCAN on nine mostly stiff crystals without moments, the gap's dE/d ln V was on average 1.0 eV from the measured one and its dE/dP 7 meV per GPa, though a soft crystal's error per GPa can be many times that."}, "notes": ["The remaining notes are on the crystal's structure and ground state.", "r²SCAN+rVV10 puts Cu's and Ag's filled d levels too high, so such a compound's gap is typically 0.6 to 1.1 eV too narrow, and can close."], "caution": "Some of these results are doubtful; see the notes after them.", "values": {"gap_slope_with_pressure_meV_per_GPa": null, "gap_slope_with_log_volume_eV": null, "least_direct_gap_slope_with_log_volume_eV": null, "hydrostatic_bulk_modulus_GPa": 43.4}, "structure": {"cell": {"a": 6.206, "c": 11.346}, "sites": [["Ag", "4c", 0, 0.5, 0], ["Ag", "4e", 0, 0, 0.2792], ["Ti", "2a", 0, 0, 0], ["Se", "8i", 0.226, 0.226, 0.1256]], "relaxed_in": "r²SCAN+rVV10", "starting_structure": "a calculated one, made by putting other elements into a structure from the Materials Project or the Crystallography Open Database and relaxing it with the learned potential PET-OMat"}, "ground_state": {"method": "r²SCAN+rVV10", "program": "dft", "energy_above_hull_meV_per_atom": 61, "band_gap_eV": 1.29, "magnetic_order": "none"}, "notes_on_the_results": {"notes": ["With 2% less and more volume (steps of 0.02 in ln V), and the shape and atoms relaxed, the pressure changes by +0.86 and −0.88 GPa, which is a bulk modulus of 43.4 GPa. Each 1% of volume changes a by 0.05% and c by 0.90%.", "The r²SCAN+rVV10 gap changes by −36 meV when squeezed and by +27 meV when stretched. Those make no single slope. The squeezed side alone gives a dE/d ln V of 1.80 eV and the stretched side 1.36, and neither counts as a result.", "The least direct gap changes by −8 meV when squeezed and by −10 meV when stretched. Those make no single slope. The squeezed side alone gives a dE/d ln V of 0.40 eV and the stretched side −0.51, and neither counts as a result.", "A small strain leads to a lower energy, so the structure may be unstable, and these results are for it with its symmetry kept."]}, "run_times": {"this_property": ["r²SCAN+rVV10 relaxation in a fixed cell, 7 runs (9 atoms, 200 k-points): from 10 s (1 step) to 20 s (4 steps) on 16 vCPUs (AMD EPYC), summing to 2.0 min.", "r²SCAN+rVV10 single point with band energies, 3 runs (9 atoms, 75 k-points, bands at 38 k-points): 18 to 20 s each on 4 vCPUs (AMD EPYC), summing to 56 s.", "Together these used 37 vCPU-minutes."]}}